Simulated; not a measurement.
{"step": "Al(CH3)2Cl* → Al(CH3)2* + Cl*", "covered_by": "I*, 8 in the cell, or 5.7 a nm²", "face": "Al₃Ta(110)", "about": "Part of a network of reactions for the thermal atomic layer deposition of Al3Ta on itself. The slab was cut from the crystal at rev-vdW-DF2's lattice (a = 3.846, c = 8.550 Å), and is 8.1 Å thick, with its lowest 57% of atoms held and Al outermost. In rev-vdW-DF2 it had the lowest surface energy of 23 endings of 9 low-index faces that aren't polar, each in its smallest cell, at chemical potentials midway between those of the film's equilibria with its two neighbouring solids. In rev-vdW-DF2's tests of this slab with Cl, CO and an adatom, a finer k-mesh than the energies' moved an energy of adsorption by up to 0.01 eV (0.7%), a wider cell (where the site was the same) by 0.01 eV (0.6%), and more held layers by 0.04 eV (2.3%), where the percentages are of those energies' mean size.", "method": "Plane-wave PAW DFT in our DFT code. rev-vdW-DF2 made the structures and vibrations, from starts that learned potentials proposed, and r²SCAN+rVV10, optB88-vdW and RPBE are single points on those structures. optB88-vdW is close kin to rev-vdW-DF2, so their agreement shows little. RPBE has no dispersion, so it binds large fragments too weakly, to the slab and to each other. A star marks what is adsorbed. Energies are electronic, with no zero-point energy unless they say so. PET-MAD ran with D3 dispersion. The slab is Al66Ta18, with its lowest 48 atoms held, in a cell of 1.40 nm² by 27.5 Å, with a dipole correction. Its k-mesh is 2×2 shifted for structures and 3×3 for energies, which are extrapolated from a Gaussian smearing of 0.2 eV. Each energy had a search for lower electronic states. rev-vdW-DF2's also tested for a magnet, and the other methods have spin only where it found one. In a bond or a structure the slab's atoms are marked (s) and the layer's (l), and z is from the slab's highest atom under the layer alone. Atoms count as bonded within 1.22 times the sum of their covalent radii plus 0.1 Å, and hollows of different stacking aren't told apart. Wavenumbers are with the slab held still, so by the reduced mass the stretch of a bond to one of its atoms is too low, by up to about half where that atom is much the lighter. The layer is held still too, so the stretch of a heavy atom's bond to one of its light atoms can be several times too low. The layer's copies are spectators, and whatever the equation names is added to them. Every structure has that same count, which stay whole on the slab but are arranged anew, and its energy is taken against the layer alone, as its own search arranged it, which needn't be the lowest way. What is added can squeeze the spectators into the rest of a small cell, which can cost more than on a wide face at this coverage. Only a metal atom that is added, bare or in a complex, may bond to spectators, and not if one of its ligands is their like. Any other bond to one counts as another species, and so as another step. Whether such a layer would form, or last at a process's temperature, isn't tested here. Each reactant and product is at its lowest found, in a cell of its own with the whole layer. But Al(CH3)2Cl* was sought by landing the free molecule, so a lower form may lie behind a barrier. A path may pass through such a form, and the values still count from the given one.", "the_layer_alone_in_rev-vdW-DF2": {"copies_by_their_bonds": {"I to 2 Al": 4, "I to 2 Al and 1 Ta": 2, "I to 1 Al": 2}}, "search": "The learned potential PET-MAD began 18 scans and 40 guesses with the bonds half made, tried tops in 96 further arrangements of the spectators, and refined the lowest. A further search put DFT's top on the clean face among the spectators. Another search began from a low pose of Al(CH3)2Cl* that DFT had relaxed, and DFT also tried pulling that apart. DFT tried only the lowest few paths, and a lower one may exist. Moves between sites, of the spectators too, are taken to be faster than the step.", "known_errors": ["Against 15 barriers of small molecules on Ru, Rh, Ir and NiAl, derived from measurements (three are those of functionals that match molecular beams, one of them RPBE), the mean absolute error was 0.41 eV (46% of the mean size) in rev-vdW-DF2, 0.50 (55%) in r²SCAN+rVV10, 0.35 (39%) in optB88-vdW and 0.16 (18%) in RPBE. On average rev-vdW-DF2 put the 7 from the gas 0.56 eV (77%) too low, the 5 splittings on the surface 0.29 eV (31%) too low and the 3 recombinations 0.28 eV (22%) too high. In rev-vdW-DF2, 29 differences between them of over 0.2 eV (0.87 on average) were 58% off, and 86% had the right sign. So rev-vdW-DF2 missed our pass mark (0.2 eV and 25%, with differences under 50% off and 85% right in sign). RPBE met it. Trends between faces are barely tested. No measured case had a halogen, a precursor or a large ligand, or was on Mo or a silicide.", "In all 26 whole reactions that were checked against tabulated enthalpies (of metal halides, carbonyls and RuO₄), all four methods put the way from the gaseous precursor to the film too far uphill, by a mean 1.6 to 1.9 eV a molecule (47% to 57% of the mean size). Their spread doesn't show this error, and how it's shared among the steps is unknown.", "That check is of clean faces. Among spectators only two values were checked, water's binding among O on Ru and CO's barrier to burning among O on Rh (with 0.44 of a layer, against the measured 0.5), and the mean absolute error was 0.18 eV (20% of the mean size) in rev-vdW-DF2, 0.33 (37%) in r²SCAN+rVV10, 0.18 (21%) in optB88-vdW and 0.27 (30%) in RPBE. These are too few for a pass.", "A lower arrangement may exist. A fragment that is no step's reactant has seldom had such a start.", "Of 161 random states and tops on covered faces, a search twice as long from another seed found one lower by over 0.1 eV for 29 (18%), by 1.12 eV at most, and only a higher one for 25. It found one for 1 of the 2 that had none.", "In 14 random cases with no spin in the narrower cells, VASP's r²SCAN+rVV10 gave the saddles' heights over their two ends within 0.008 eV of this program's on average (1.0% of their mean size), and 0.04 eV at worst."], "outcome": "The top is a saddle that was converged on DFT's forces, with a negative curvature along its mode. DFT relaxations from its two sides gave the structures before and after it. Those could stop at 0.05 eV/Å, so either may be a shelf and no true minimum.", "top_above_the_free_molecule_eV": {"covered": {"rev-vdW-DF2": -0.53, "r²SCAN+rVV10": -0.61, "optB88-vdW": -0.65, "RPBE": 0.63, "range": "1.28 eV, 212% of their mean size (0.12 eV without RPBE)", "signs": "differ, but only by RPBE's"}, "clean": {"r²SCAN+rVV10": -1.07, "optB88-vdW": -0.89, "RPBE": -0.11}}, "rise_of_the_top_from_the_clean_face_eV": {"r²SCAN+rVV10": 0.47, "optB88-vdW": 0.24, "RPBE": 0.74, "signs": "agree"}, "in_rev-vdW-DF2": {"apart": {"Al(CH3)2*": "it lies clear of the slab; Al to a spectator's I (×2)"}, "along_the_path": {"before": {"eV_against_the_top_on_the_structures_mesh": -0.17, "parting_Al1–Cl10_Å": 2.35, "bonded": "Cl to 1 Al; Al to a spectator's I"}, "top": {"eV_against_the_top_on_the_structures_mesh": 0.0, "parting_Al1–Cl10_Å": 2.92, "bonded": "Cl to 1 Al; Al to a spectator's I (×2)"}, "after": {"eV_against_the_top_on_the_structures_mesh": -0.18, "parting_Al1–Cl10_Å": 4.11, "bonded": "Cl to 2 Al; Al to a spectator's I (×2)"}}, "at_the_top": {"bonds_to_the_slab_Å": {"Cl10–Al(s)": [2.25]}, "own_bonds_Å": {"Al1–C2": 1.97, "Al1–C6": 1.96}, "bader_charge_e": -0.11, "bader_charges_e": {"Al1": 2.15, "C2": -0.7, "C6": -0.72, "Cl10": -0.84}, "work_function_eV": {"the_layer_alone": 5.06, "with_it": 4.96}, "to_the_nearest_spectators_Å": ["Al1–I(l) 2.79", "Al1–I(l) 2.94", "H5–I(l) 3.24"], "structure_Å": "Al1 0.00 0.00 3.63; C2 1.79 0.81 3.73; H3 2.43 0.17 4.36; H4 1.77 1.82 4.17; H5 2.28 0.88 2.74; C6 -1.20 -0.39 5.13; H7 -2.20 0.06 4.98; H8 -1.33 -1.47 5.26; H9 -0.77 0.02 6.06; Cl10 -2.21 -1.02 2.01; Al(s) -1.59 -1.59 -0.08; I(l) 0.97 -2.39 2.56; I(l) -1.16 2.50 2.62; I(l) 2.42 3.88 1.54"}}, "notes": ["In rev-vdW-DF2 the reactant's state has a rearranged layer and slab, which by themselves lie 0.89 eV below those against which the top is taken. The path wasn't joined to it, so no energy or rate is taken from that state.", "Al(CH3)2* is bound differently on the clean face (Al to 4 Al and 1 Ta), so the two faces' values are of unlike states.", "On the clean face, the saddle's mode hardly changes the reacting Al–Cl distance, so it's mainly another motion, such as a turn, a slide or an approach to the slab.", "The two faces' tops are bound in unlike ways, so their difference includes a change of path."], "doubts": ["Some of these results are doubtful; see the notes after them."], "notes_on_the_results": {"doubts": ["In rev-vdW-DF2 1 of 5 starts of Al(CH3)2* didn't stay as they were. The lowest of those became Al(CH3)* + CH3*, 0.12 eV above the given state, which may be short-lived.", "On a rigid slab the saddle has no imaginary mode, so its lowest one is left out of the rates."]}, "run_times": ["a search for a fragment's layers with the learned potential PET-MAD (102 atoms): 1,970 s on 16 vCPUs (AMD EPYC).", "anneals by molecular dynamics, and relaxations with a learned potential, and not DFT (92 atoms): 148 s on one shared H100.", "relaxations with a learned potential, and not DFT (92 atoms): 1 s on one shared H100.", "rev-vdW-DF2 relaxation of a slab in our DFT code, 5 runs (92 atoms): 86 to 158 s each on 16 vCPUs (AMD EPYC).", "rev-vdW-DF2 single point on a slab in our DFT code, with a search for lower electronic states, 4 runs (92 to 102 atoms): 44 to 348 s each on 16 vCPUs (AMD EPYC, Intel Xeon).", "a search for a fragment's poses with the learned potential PET-MAD (94 atoms): 876 s on 16 vCPUs (AMD EPYC).", "a search for a step's saddles with the learned potential PET-MAD, 4 runs (94 to 102 atoms): 1,092 to 2,722 s each on 16 vCPUs (AMD EPYC).", "a search for a fragment's poses among spectators with the learned potential PET-MAD (102 atoms): 571 s on 16 vCPUs (Intel Xeon).", "rev-vdW-DF2 search for a saddle and its ends in our DFT code, with the learned potential PET-MAD choosing the steps, 3 runs (102 atoms): 522 to 849 s each on 16 vCPUs (AMD EPYC).", "r²SCAN+rVV10 single point on a slab in our DFT code, with a search for lower electronic states, 2 runs (92 to 102 atoms): 209 to 334 s each on 16 vCPUs (AMD EPYC, Intel Xeon).", "optB88-vdW single point on a slab in our DFT code, with a search for lower electronic states, 2 runs (92 to 102 atoms): 70 to 165 s each on 16 vCPUs (AMD EPYC, Intel Xeon).", "RPBE single point on a slab in our DFT code, with a search for lower electronic states, 2 runs (92 to 102 atoms): 43 to 47 s each on 16 vCPUs (AMD EPYC).", "rev-vdW-DF2 force constants of an adsorbate by finite differences in our DFT code, 2 runs (102 atoms): 560 to 592 s each on 16 vCPUs (AMD EPYC)."]}